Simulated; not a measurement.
{"formula": "MgCu4Ge2", "space_group": "R-3m", "property": "Bader charges", "method": {"name": "r²SCAN, with Bader's analysis of the density", "program": "our DFT code", "known_error": "In our tests on over 100 crystals, our DFT code's and VASP's mean charges of an element differed by 0.01 e in the median, and by about 0.3 e at most, in perchlorates, where our DFT code's match a calculation with all the electrons."}, "notes": ["Sites are numbered by element in the order of the structure's list, and are given only where an element's atoms differ by 0.05 e or more.", "A Bader charge is not an oxidation state: in a salt it's usually smaller, and in an alloy it also counts how the atoms share the space.", "Our own script averages the atoms' charges, and gives any maximum of the density on a bond between two like atoms of a non-metal or metalloid to those atoms.", "Electrons between the atoms, as in an electride, count as an atom's unless the density has a maximum there."], "values": {"mean_charges_e": {"Mg": 1.63, "Cu": -0.04, "Ge": -0.74}, "charges_of_unlike_sites_e": {"Cu1": -0.01, "Cu2": -0.07}, "mean_basin_volumes_Å3": {"Mg": 6.5, "Cu": 12.7, "Ge": 22.7}}, "structure": {"cell": {"a": 4.092, "c": 21.235}, "sites": [["Mg", "3a", 0, 0, 0], ["Cu", "6c", 0, 0, 0.1396], ["Cu", "6c", 0, 0, 0.4396], ["Ge", "6c", 0, 0, 0.2566]], "relaxed_in": "r²SCAN", "starting_structure": "a calculated one from the Alexandria database"}, "ground_state": {"method": "r²SCAN", "program": "our DFT code", "energy_above_hull_meV_per_atom": 90, "magnetic_order": "none"}, "run_times": {"this_property": ["Our DFT code, r²SCAN single point with Bader charges (7 atoms, 864 k-points): 29 s on 4 vCPUs (Intel Xeon)."]}}